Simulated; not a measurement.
{"formula": "Na2Te", "space_group": "Fm-3m", "property": "the gap in a hybrid made for molecules, with unscreened exchange at long range", "method": {"name": "a long-range corrected hybrid, starting from the crystal as relaxed in r²SCAN+rVV10", "program": "dft", "settings": {"hybrid": "LC-wPBE"}, "run_in": "LC-ωPBE", "as_run": ["The DFT code calculated the crystal as relaxed in r²SCAN+rVV10, with no atom moved, in LC-ωPBE, which has no exact exchange at short range and 100% at long range, on PBE."], "in_general": "CAM-B3LYP (Yanai et al., 2004) and LC-ωPBE (Vydrov and Scuseria, 2006) lack a crystal's screening. Spin–orbit coupling and zero-point motion are left out. Allowing for those, in our tests CAM-B3LYP's gaps were 1 to 3 eV too wide in semiconductors and main-group oxides, and LC-ωPBE's 4 to 5, reaching 5 and 7 with partly filled d shells. CAM-B3LYP was within about 1 eV in alkali halides and alkaline-earth fluorides. The DFT code gives the levels and the moments. Our own scripts find the band edges, taking levels between the k-mesh's points from a like hybrid of shorter range.", "caveats": ["Spin–orbit coupling, which is left out, may narrow this gap. In our tests on 257 tellurides, pooled over methods from PBE and r²SCAN to hybrids and G₀W₀, it took 0.2 eV off the gap in the median, and up to 0.6."]}, "notes": ["The DFT code calculated the crystal as relaxed in r²SCAN+rVV10, with no atom moved, in LC-ωPBE, which has no exact exchange at short range and 100% at long range, on PBE."], "structure": {"cell": {"a": 7.239}, "sites": [["Na", "8c", 0.25, 0.25, 0.25], ["Te", "4a", 0, 0, 0]], "relaxed_in": "r²SCAN+rVV10", "starting_structure": "a measured one from the Crystallography Open Database"}, "values": {"band_gap_by_LC-ωPBE_in_eV": 7.33}, "notes_on_the_results": {"notes": ["Band gap (LC-ωPBE): 7.33 eV, direct, at Γ. Spin–orbit coupling, which is left out, may narrow this gap. In our tests on 257 tellurides, pooled over methods from PBE and r²SCAN to hybrids and G₀W₀, it took 0.2 eV off the gap in the median, and up to 0.6. r²SCAN+rVV10's own gap is 2.64 eV, and direct."]}, "run_times": {"this_calculation": ["LC-ωPBE single point (3 atoms, 5×5×5 k-mesh): 6 s on 16 vCPUs (Intel Xeon).", "The DFT code, double-range-separated hybrid single point with band energies (3 atoms, 5×5×5 k-mesh, bands at 2 k-points): 23 s on 16 vCPUs (Intel Xeon).", "Together these used 7.7 vCPU-minutes."]}}